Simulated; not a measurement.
{"formula": "V2AtBr5", "space_group": "C2", "property": "altermagnetism and spin splitting", "method": {"name": "r²SCAN+U+rVV10 (U = 1 eV on V)", "program": "dft", "known_error": "Its classing of a given order agreed with a second analysis for all 137 antiferromagnets in our tests, so it is as sure as the calculated order and structure."}, "notes": ["The values leave out spin–orbit coupling.", "The remaining notes are on the crystal's structure and ground state.", "Nearly all the compounds of At from which the hull is built are copies of like elements' compounds, so a missing competing phase is likelier than usual.", "Spin–orbit coupling, left out unless a result names it, is strong in At. In our r²SCAN tests it raised four astatides' formation energies by 0.2 eV per At atom, lowered KAtF₄'s by as much, and narrowed the astatides' gaps by up to 0.9 eV.", "The ground state's two gaps alone don't show whether spin–orbit coupling has inverted the bands.", "In our tests on five chlorides and bromides, the gap in r²SCAN with a U was up to 1.5 eV too narrow.", "With spin–orbit coupling a gap in r²SCAN+U+rVV10 is usually too narrow, unless the bands are inverted, so it needn't be nearer the real one than the gap without.", "r²SCAN+U+rVV10 can choose the wrong magnetic order, or give one to a crystal that really has none.", "With a U, an order of the d orbitals can distort a crystal far more than it really does."], "values": {"is_altermagnet": false, "largest_spin_moment_within_a_sphere_μB": 1.82}, "structure": {"cell": {"a": 11.356, "b": 6.805, "c": 6.29, "beta": 90.11}, "sites": [["V", "4c", 0.0003, 0, 0.7469], ["At", "2a", 0, 0.6566, 0], ["Br", "2b", 0, 0.2998, 0.5], ["Br", "4c", 0.153, 0.1431, 0.9915], ["Br", "4c", 0.1558, 0.8581, 0.4922]], "relaxed_in": "r²SCAN+U+rVV10 (U = 1 eV on V)", "starting_structure": "a guess, made by putting other elements into another crystal's structure, with its cell estimated from like compounds, by learned potentials and a fit to DFT's volumes"}, "ground_state": {"method": "r²SCAN+U+rVV10", "program": "dft", "energy_above_hull_meV_per_atom": 85, "magnetic_order": "antiferromagnetic"}, "notes_on_the_results": {"notes": ["In the calculated order, spins are opposed in all of the V–V pairs at 3.11 Å and in all at 3.18 Å. The real crystal's pattern can be another.", "It isn't an altermagnet, since a translation takes one spin's atoms to the other's, which makes the two spins' bands the same at every k-point. None of the orders that were searched is one.", "The remaining notes are on the crystal's structure and ground state.", "The crystal's relaxation began in space group Amm2 with 8 atoms in the primitive cell, and didn't keep that symmetry."]}}